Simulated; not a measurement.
{"formula": "Fe3Co", "space_group": "C2/m", "property": "magnetic moments under pressure", "method": {"name": "r²SCAN, from cells of slightly less and more volume with the shape and atoms relaxed, at 0 K", "program": "dft", "known_error": "In our tests of r²SCAN on three strongly magnetic metals, the net moment's fall with pressure was within 12% of the measured one in two of them, but three times too small in YFe₂, and in 29 crystals whose d ln m/d ln V was 1 or more, another meta-GGA found no magnetic order in half, and typically differed by a factor of two in the rest."}, "notes": ["The remaining notes are on the crystal's structure and ground state.", "r²SCAN puts the magnetic metals Cr, Fe and Co too low in energy beside many of their compounds, so one that has been made can seem unstable, most of all where that element is among its competing phases.", "r²SCAN can give a metal moments that are too large, or that the real one lacks, and can choose the wrong order."], "caution": "The crystal's structure or ground state is in some doubt; see the notes after the results.", "values": {"log_moment_slope_with_log_volume": 0.43, "hydrostatic_bulk_modulus_GPa": 196}, "structure": {"cell": {"a": 8.516, "b": 4.018, "c": 5.696, "beta": 109.65}, "sites": [["Fe", "2a", 0, 0, 0], ["Fe", "2c", 0, 0, 0.5], ["Fe", "4i", 0.2501, 0, 0.3704], ["Fe", "4i", 0.4978, 0, 0.753], ["Co", "4i", 0.2496, 0, 0.875]], "relaxed_in": "r²SCAN", "starting_structure": "a calculated one from the Alexandria database"}, "ground_state": {"method": "r²SCAN", "program": "dft", "energy_above_hull_meV_per_atom": 29, "magnetic_order": "ferromagnetic"}, "notes_on_the_results": {"notes": ["With 2% less and more volume (steps of 0.02 in ln V), and the shape and atoms relaxed, in the same magnetic order, the pressure changes by +4.11 and −3.73 GPa, which is a bulk modulus of 196 GPa. Each 1% of volume changes a by 0.35%, b by 0.32% and c by 0.35%, and the angles too.", "The integral of the spin density's size, which is 2.76 μB per atom, changes by −0.86% when squeezed and by +0.86% when stretched, so d ln m/d ln V is 0.43. The net moment changes by −0.056 and +0.056 μB per formula unit.", "The remaining notes are on the crystal's structure and ground state.", "Another structure of this formula, one from the Materials Project in space group P4/mmm, lies 23 meV per atom below the crystal."]}, "run_times": {"this_property": ["r²SCAN relaxation in a fixed cell, 9 runs (8 atoms, 972 k-points, spin-polarised): from 25 s (2 steps) to 43 s (4 steps) on 16 vCPUs (AMD EPYC), summing to 5.1 min."]}}